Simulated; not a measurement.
{"formula": "Hf2N2S", "space_group": "P6_3/mmc", "property": "band gap under pressure", "method": {"name": "r²SCAN, from cells of slightly less and more volume with the shape and atoms relaxed, at 0 K", "program": "dft", "known_error": "In our tests of r²SCAN on nine mostly stiff crystals without moments, the gap's dE/d ln V was on average 1.0 eV from the measured one and its dE/dP 7 meV per GPa, though a soft crystal's error per GPa can be many times that."}, "notes": ["The slopes leave out spin–orbit coupling, which can change them.", "The remaining notes are on the crystal's structure and ground state.", "The gap in r²SCAN is typically 20 to 30% too narrow, by our tests."], "caution": "Some of these results are doubtful; see the notes after them.", "structure": {"cell": {"a": 3.581, "c": 12.791}, "sites": [["Hf", "4f", "1/3", "2/3", 0.1021], ["N", "4f", "1/3", "2/3", 0.5678], ["S", "2b", 0, 0, 0.25]], "relaxed_in": "r²SCAN", "starting_structure": "a calculated one from the Open Quantum Materials Database"}, "values": {"gap_slope_with_pressure_meV_per_GPa": 0.4, "gap_slope_with_log_volume_eV": -0.08, "least_direct_gap_slope_with_log_volume_eV": -0.9, "hydrostatic_bulk_modulus_GPa": 179}, "ground_state": {"method": "r²SCAN", "program": "dft", "energy_above_hull_meV_per_atom": 0, "band_gap_eV": 1.21, "band_gap_with_spin_orbit_eV": 1.19, "magnetic_order": "none"}, "notes_on_the_results": {"notes": ["With 2% less and more volume (steps of 0.02 in ln V), and the shape and atoms relaxed, the pressure changes by +3.73 and −3.43 GPa, which is a bulk modulus of 179 GPa. Each 1% of volume changes a by 0.30% and c by 0.41%.", "The r²SCAN gap changes by +1 meV when squeezed and by −2 meV when stretched, so dE/d ln V is −0.08 eV and dE/dP is 0.4 meV per GPa.", "The least direct gap changes by +17 meV when squeezed and by −19 meV when stretched, so its dE/d ln V is −0.90 eV and its dE/dP is 5.0 meV per GPa.", "A slope of under 1 eV in the volume is within the method's error, so even its sign is unsure."]}, "run_times": {"this_property": ["r²SCAN relaxation in a fixed cell, 5 runs (10 atoms, 363 k-points): from 14 s (1 step) to 24 s (4 steps) on 4 vCPUs (AMD EPYC), summing to 94 s.", "r²SCAN single point with band energies, 3 runs (10 atoms, 98 k-points, bands at 40 k-points): 11 to 13 s each on 4 vCPUs (AMD EPYC), summing to 36 s.", "Together these used 8.7 vCPU-minutes."]}}